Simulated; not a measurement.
{"formula": "Y4Co3Ni", "space_group": "Pmm2", "property": "Bader charges", "method": {"name": "r²SCAN, with Bader's analysis of the density", "program": "our DFT code", "known_error": "In our tests on over 100 crystals, our DFT code's and VASP's mean charges of an element differed by 0.01 e in the median, and by about 0.3 e at most, in perchlorates, where our DFT code's match a calculation with all the electrons."}, "notes": ["A Bader charge is not an oxidation state: in a salt it's usually smaller, and in an alloy it also counts how the atoms share the space.", "Our own script averages the atoms' charges, and gives any maximum of the density on a bond between two like atoms of a non-metal or metalloid to those atoms.", "Electrons between the atoms, as in an electride, count as an atom's unless the density has a maximum there.", "The remaining notes are on the crystal's structure and ground state.", "r²SCAN puts the magnetic metals Cr, Fe and Co too low in energy beside many of their compounds, so one that has been made can seem unstable, most of all where that element is among its competing phases.", "r²SCAN can give a metal moments that are too large, or that the real one lacks, and can choose the wrong order."], "caution": "The crystal's structure or ground state is in some doubt; see the notes after the results.", "structure": {"cell": {"a": 3.862, "b": 4.035, "c": 10.63}, "sites": [["Y", "1a", 0, 0, 0], ["Y", "1b", 0, 0.5, 0.4969], ["Y", "1c", 0.5, 0, 0.2833], ["Y", "1d", 0.5, 0.5, 0.7828], ["Co", "1a", 0, 0, 0.6956], ["Co", "1b", 0, 0.5, 0.2022], ["Co", "1c", 0.5, 0, 0.5891], ["Ni", "1d", 0.5, 0.5, 0.0745]], "relaxed_in": "r²SCAN", "starting_structure": "a calculated one from the Alexandria database"}, "values": {"mean_charges_e": {"Y": 1.49, "Co": -1.46, "Ni": -1.56}, "mean_basin_volumes_Å3": {"Y": 17.5, "Co": 23.9, "Ni": 24.0}}, "ground_state": {"method": "r²SCAN", "program": "our DFT code", "energy_above_hull_meV_per_atom": 39, "magnetic_order": "antiferromagnetic"}, "notes_on_the_results": {"notes": ["The remaining notes are on the crystal's structure and ground state.", "In its magnetic order, a distortion shifts atoms by up to 0.02 Å, which is averaged out in the structure that is given."]}, "run_times": {"this_property": ["Our DFT code, r²SCAN single point with Bader charges (16 atoms, 300 k-points, spin-polarised): 1.9 min on 16 vCPUs (AMD EPYC)."]}}